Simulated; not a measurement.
{"material": "amorphous SiO₂/largely crystalline HfO₂ with an oxide layer of 75% Ba and 25% Nb", "family": "dipole layers between amorphous silica and largely crystalline hafnia", "design": {"dopant": "Nb", "codopant": "Ba", "share": 75}, "added_cations_1e14_per_cm2": {"Ba": 5.44, "Nb": 1.81}, "method": "Learned potentials made this structure. NEP89 quenched the two films, and PET-MAD relaxed them, and then, with every mass set to 25 u, melted the middle of the stack at 5000 K, held it at 3200 K for 4.5 ps, cooled it to 1400 K in 9 ps and then to 100 K, and relaxed it. r²SCAN at 500 eV (PAW, Γ point, dipole correction) then relaxed it for up to 12 steps, towards 0.12 eV/Å. Atoms tagged 0 stayed where the potentials put them, and those tagged 2 moved as one body. The undoped stacks' and crystalline oxides' values were calculated beforehand in the DFT code, with the same PAW files. A threshold shift is the vacuum step of a blank, which is the same stack with a layer of HfO₂, less this stack's.", "check_against_measurements": "This method missed its check: for six elements, differences between mean shifts were 0.32 V off, where 0.25 was allowed and predicting no change gives 0.44. That supports a large change's direction, and not its size. The other quantities are unchecked. No measured shift was compared for Ba. No measured shift was compared for Nb.", "limits": "There is no silicon channel, gate metal or fixed charge, and the layer was put at the interface by hand. The potentials have no explicit long-range electrostatics. PET-MAD's energies favour large dipoles more than r²SCAN's do, so it probably exaggerates differences between layers. The slab's free faces can set its gap. The melt's height is fixed by an assumed volume for each oxide, which the added thickness mostly repeats.", "note": "This is one small glass. Its step scatters from glass to glass by 0.6 to 1.2 V, depending on the layer, so only the mean of many is a prediction. A state's shares are as the DFT code divides it among the atoms, and another division would give other shares.", "zero_of_the_shifts": "The blank only adds HfO₂ to HfO₂, which should shift nothing, yet its vacuum step lies 0.26 ± 0.05 V from that of the stack with no layer, for an unknown cause. So the zero of these shifts is unsure by about that much, and those from the blank were mostly more negative than the measured ones.", "threshold_shift_of_all_cells_V": {"mean": -1.18, "standard_error": 0.075, "cells": 127, "mean_from_the_stack_with_no_layer": -0.92}, "r2SCAN": {"vacuum_step_hafnia_less_silica_eV": -0.518, "slab_gap_eV": 4.126, "highest_filled_state_shares": {"O": 0.93, "Si": 0.04, "Hf": 0.0, "Ba": 0.03, "Nb": 0.0}, "lowest_empty_state_shares": {"O": 0.35, "Si": 0.01, "Hf": 0.04, "Ba": 0.02, "Nb": 0.59}, "threshold_shift_V": -1.344, "largest_force_left_eV_per_angstrom": 0.13, "dopants": {"Ba": {"effective_coordination_number": 5.25, "oxygen_bond_angstrom": 2.689, "share_of_its_oxygens_on_Si": 0.5, "share_of_its_oxygens_on_Hf": 0.42}, "Nb": {"effective_coordination_number": 3.99, "oxygen_bond_angstrom": 1.888, "share_of_its_oxygens_on_Si": 0.0, "share_of_its_oxygens_on_Hf": 0.62}}, "Si_O_Si_bridges": 44, "oxygens_on_one_Si": 8, "O_O_bonds": 0}, "structure_from_the_learned_potentials": {"cell_angstrom": [10.5, 10.5, 30.0], "elements": "O O O O Si O Si O O O O O Si O O Si Si Si O Si Si O O O Si O Si O O Si O O O Si O O O O O Si Si O O Si O O O O O Si Si O O O O O O Si Si O Si O O O Si Si O O Si O O Si O Hf Hf O O O O O O O O O O O O Hf O O Hf Hf O O O Hf Hf O O Hf O Hf Hf O Hf Hf Hf Hf O O Hf O Hf O O O O O O O O O O Hf O O O O Hf Hf Hf Hf O O O O Hf O Hf O O Hf O O O O Ba Nb O O O O O Ba Ba O Ba Nb O O O Ba Ba", "tags": "0100111100100001010001101111000100100000111011001000101111110001101011012121122222111221122212221112111211211122221211112111212221121222222121111111111111111111111", "positions_angstrom": [[7.958, 3.794, 7.807], [6.152, 8.614, 10.244], [5.118, 6.359, 5.507], [9.864, 5.05, 6.256], [2.904, 9.639, 9.747], [0.8, 2.85, 9.934], [3.55, 4.456, 11.152], [6.507, 10.224, 12.341], [9.252, 0.925, 7.958], [0.346, 1.408, 5.825], [7.015, 2.306, 12.161], [6.62, 9.999, 7.821], [1.799, 3.466, 8.769], [5.679, 4.941, 7.596], [5.818, 0.955, 5.648], [1.365, 2.176, 15.929], [1.825, 1.175, 6.503], [6.158, 8.675, 11.88], [1.164, 7.209, 6.714], [4.845, 2.131, 6.199], [5.746, 4.946, 5.963], [6.572, 3.554, 9.852], [7.166, 4.98, 12.04], [1.703, 10.051, 6.508], [0.944, 1.352, 10.605], [4.897, 3.696, 11.708], [8.069, 6.359, 12.019], [9.323, 6.153, 12.96], [5.318, 7.782, 7.837], [0.31, 5.913, 7.288], [3.46, 8.271, 6.162], [2.497, 3.882, 12.184], [8.858, 8.914, 8.987], [5.643, 9.071, 8.77], [2.963, 8.674, 11.01], [2.117, 8.838, 8.587], [7.311, 4.863, 5.498], [4.976, 3.59, 5.447], [1.847, 2.175, 7.791], [2.095, 8.552, 6.989], [9.515, 7.52, 9.616], [0.104, 1.991, 14.77], [7.979, 0.591, 10.369], [9.296, 1.217, 6.329], [5.162, 6.479, 15.556], [3.136, 3.956, 9.6], [4.357, 10.012, 9.088], [9.771, 6.56, 8.313], [8.405, 6.591, 10.432], [6.4, 3.652, 8.28], [5.002, 7.804, 6.237], [8.697, 2.614, 5.753], [0.845, 10.122, 13.842], [8.28, 0.032, 5.779], [10.445, 0.238, 10.08], [8.943, 0.752, 12.968], [3.705, 6.088, 11.149], [9.061, 10.498, 9.282], [7.673, 0.82, 11.952], [2.317, 7.128, 13.159], [6.719, 10.214, 6.184], [3.318, 1.574, 5.925], [5.481, 2.404, 7.709], [0.764, 1.644, 12.192], [0.012, 0.906, 13.501], [8.514, 4.124, 6.31], [2.401, 0.629, 10.319], [6.064, 8.851, 5.559], [6.492, 3.672, 11.44], [7.261, 7.688, 12.484], [1.253, 4.799, 8.02], [3.377, 7.477, 12.047], [6.268, 2.395, 22.73], [8.88, 9.34, 20.461], [7.732, 2.393, 24.122], [10.16, 7.678, 20.876], [2.313, 5.474, 18.649], [1.015, 5.896, 22.733], [1.015, 9.4, 22.729], [1.018, 2.399, 22.739], [8.99, 9.409, 22.532], [3.779, 7.649, 24.488], [7.649, 4.199, 20.605], [1.923, 2.076, 19.372], [10.168, 4.154, 20.883], [6.585, 4.141, 24.552], [3.742, 9.41, 22.533], [0.525, 0.637, 18.605], [4.819, 2.465, 18.901], [3.777, 4.147, 24.499], [5.155, 7.644, 23.023], [7.737, 5.892, 24.121], [4.777, 8.194, 12.587], [1.34, 7.648, 24.541], [8.993, 2.396, 22.54], [5.149, 0.646, 23.022], [0.99, 7.592, 18.802], [7.462, 0.751, 20.698], [1.916, 9.768, 19.304], [10.399, 0.649, 23.024], [4.557, 0.64, 20.79], [6.229, 7.648, 19.3], [3.504, 9.266, 20.401], [6.59, 7.644, 24.548], [3.5, 5.827, 20.329], [6.103, 0.75, 19.155], [7.737, 9.397, 24.118], [3.542, 2.505, 20.444], [7.323, 2.431, 18.813], [10.09, 0.58, 20.712], [2.487, 5.896, 24.118], [6.264, 9.395, 22.733], [2.486, 2.397, 24.127], [9.025, 4.148, 24.496], [8.191, 5.721, 15.654], [1.333, 0.646, 24.551], [2.35, 4.162, 20.748], [7.45, 5.918, 18.735], [4.86, 7.649, 20.902], [4.901, 4.164, 20.839], [9.024, 0.645, 24.497], [9.974, 2.548, 18.868], [4.812, 9.326, 18.887], [6.193, 4.166, 19.144], [6.582, 0.646, 24.547], [9.272, 0.638, 17.338], [3.775, 0.649, 24.495], [1.336, 4.15, 24.553], [10.402, 7.648, 23.02], [8.692, 2.396, 20.421], [8.873, 5.906, 20.377], [10.401, 4.145, 23.027], [8.468, 9.066, 15.53], [8.992, 5.898, 22.536], [9.029, 7.65, 24.489], [3.744, 5.893, 22.536], [2.486, 9.4, 24.117], [3.742, 2.401, 22.541], [5.149, 4.142, 23.027], [0.978, 3.476, 16.873], [6.266, 5.892, 22.736], [0.94, 4.023, 19.202], [6.635, 7.941, 17.267], [7.653, 7.583, 20.708], [0.271, 7.692, 10.53], [2.383, 7.515, 20.323], [8.653, 3.103, 16.476], [6.692, 6.107, 16.532], [9.947, 9.074, 18.635], [6.168, 4.311, 17.067], [1.769, 7.732, 17.036], [10.277, 5.86, 18.893], [1.454, 0.831, 16.84], [0.598, 5.427, 11.483], [3.439, 1.62, 12.967], [4.942, 5.982, 18.884], [0.067, 7.822, 14.578], [8.051, 9.75, 17.11], [6.492, 0.339, 17.092], [7.373, 9.462, 19.08], [2.751, 2.462, 15.16], [3.343, 4.812, 16.34], [4.014, 8.827, 16.337]]}, "structure_after_r2SCAN": {"cell_angstrom": [10.5, 10.5, 30.0], "elements": "O O O O Si O Si O O O O O Si O O Si Si Si O Si Si O O O Si O Si O O Si O O O Si O O O O O Si Si O O Si O O O O O Si Si O O O O O O Si Si O Si O O O Si Si O O Si O O Si O Hf Hf O O O O O O O O O O O O Hf O O Hf Hf O O O Hf Hf O O Hf O Hf Hf O Hf Hf Hf Hf O O Hf O Hf O O O O O O O O O O Hf O O O O Hf Hf Hf Hf O O O O Hf O Hf O O Hf O O O O Ba Nb O O O O O Ba Ba O Ba Nb O O O Ba Ba", "tags": "0100111100100001010001101111000100100000111011001000101111110001101011012121122222111221122212221112111211211122221211112111212221121222222121111111111111111111111", "positions_angstrom": [[7.958, 3.794, 7.807], [6.122, 8.561, 10.225], [5.118, 6.359, 5.507], [9.864, 5.05, 6.256], [2.9, 9.634, 9.752], [0.734, 2.843, 9.854], [3.485, 4.415, 11.244], [6.334, 10.25, 12.237], [9.252, 0.925, 7.958], [0.346, 1.408, 5.825], [7.049, 2.312, 12.104], [6.62, 9.999, 7.821], [1.799, 3.466, 8.769], [5.679, 4.941, 7.596], [5.818, 0.955, 5.648], [0.857, 1.714, 15.762], [1.825, 1.175, 6.503], [6.11, 8.657, 11.854], [1.164, 7.209, 6.714], [4.845, 2.131, 6.199], [5.746, 4.946, 5.963], [6.524, 3.566, 9.85], [7.011, 5.035, 11.99], [1.703, 10.051, 6.508], [0.874, 1.354, 10.536], [4.829, 3.616, 11.726], [7.999, 6.346, 11.98], [9.257, 6.077, 12.898], [5.318, 7.782, 7.837], [0.31, 5.913, 7.288], [3.46, 8.271, 6.162], [2.415, 3.867, 12.272], [8.858, 8.914, 8.987], [5.643, 9.071, 8.77], [2.979, 8.662, 11.008], [2.117, 8.838, 8.587], [7.311, 4.863, 5.498], [4.976, 3.59, 5.447], [1.847, 2.175, 7.791], [2.095, 8.552, 6.989], [9.486, 7.51, 9.619], [-0.334, 1.725, 14.557], [7.828, 0.59, 10.225], [9.296, 1.217, 6.329], [4.514, 5.778, 14.98], [3.081, 3.936, 9.673], [4.357, 10.012, 9.088], [9.771, 6.56, 8.313], [8.363, 6.566, 10.392], [6.4, 3.652, 8.28], [5.002, 7.804, 6.237], [8.697, 2.614, 5.753], [0.88, 10.114, 13.471], [8.28, 0.032, 5.779], [10.362, 0.224, 10.084], [8.836, 0.453, 12.722], [3.614, 6.052, 11.22], [9.002, 10.494, 9.254], [7.543, 0.78, 11.81], [2.314, 7.233, 13.254], [6.719, 10.214, 6.184], [3.318, 1.574, 5.925], [5.481, 2.404, 7.709], [0.576, 1.749, 12.075], [-0.133, 0.791, 13.236], [8.514, 4.124, 6.31], [2.332, 0.612, 10.298], [6.064, 8.851, 5.559], [6.418, 3.67, 11.439], [7.288, 7.74, 12.416], [1.253, 4.799, 8.02], [3.334, 7.463, 12.072], [5.401, 1.686, 22.23], [8.02, 8.606, 19.972], [6.866, 1.684, 23.622], [9.308, 6.974, 20.372], [1.374, 5.003, 18.275], [0.148, 5.187, 22.233], [0.148, 8.691, 22.23], [0.151, 1.69, 22.239], [8.124, 8.7, 22.032], [2.912, 6.94, 23.989], [6.784, 3.475, 20.081], [1.046, 1.331, 19.039], [9.296, 3.45, 20.411], [5.718, 3.432, 24.052], [2.875, 8.701, 22.033], [-0.278, -0.049, 18.192], [3.98, 1.734, 18.398], [2.91, 3.438, 23.999], [4.288, 6.935, 22.523], [6.87, 5.183, 23.621], [4.766, 8.131, 12.603], [0.473, 6.939, 24.042], [8.126, 1.687, 22.04], [4.282, -0.063, 22.522], [0.215, 6.873, 18.365], [6.604, 0.045, 20.188], [1.028, 9.01, 18.846], [9.532, -0.06, 22.524], [3.735, -0.077, 20.287], [5.388, 6.928, 18.768], [2.683, 8.573, 19.888], [5.723, 6.934, 24.048], [2.683, 5.169, 19.862], [5.28, 0.024, 18.632], [6.871, 8.688, 23.618], [2.72, 1.798, 19.954], [6.491, 1.704, 18.294], [9.227, -0.139, 20.199], [1.62, 5.187, 23.618], [5.398, 8.686, 22.233], [1.619, 1.688, 23.627], [8.158, 3.438, 23.996], [7.416, 4.849, 15.122], [0.466, -0.064, 24.051], [1.554, 3.484, 20.215], [6.589, 5.19, 18.225], [4.036, 6.95, 20.386], [4.069, 3.472, 20.332], [8.157, -0.064, 23.997], [9.142, 1.869, 18.382], [3.972, 8.605, 18.344], [5.331, 3.428, 18.618], [5.715, -0.063, 24.048], [8.573, -0.081, 16.799], [2.908, -0.06, 23.995], [0.47, 3.44, 24.054], [9.535, 6.939, 22.52], [7.839, 1.691, 19.918], [8.001, 5.182, 19.878], [9.534, 3.436, 22.528], [7.834, 8.25, 15.142], [8.125, 5.189, 22.036], [8.162, 6.94, 23.989], [2.878, 5.184, 22.036], [1.619, 8.691, 23.617], [2.875, 1.692, 22.041], [4.282, 3.433, 22.527], [0.389, 2.956, 16.706], [5.399, 5.182, 22.237], [0.1, 3.381, 18.762], [5.904, 7.204, 16.749], [6.791, 6.855, 20.196], [0.23, 7.66, 10.557], [1.551, 6.857, 19.954], [7.884, 2.354, 16.049], [5.97, 5.331, 16.025], [9.029, 8.329, 18.116], [5.376, 3.573, 16.552], [1.017, 7.117, 16.588], [9.388, 5.158, 18.406], [0.782, 0.287, 16.505], [0.494, 5.315, 11.413], [3.259, 1.477, 13.012], [4.066, 5.276, 18.339], [-0.169, 7.947, 14.388], [7.377, 8.982, 16.684], [5.767, -0.435, 16.568], [6.518, 8.74, 18.6], [2.268, 2.084, 15.097], [2.362, 4.655, 15.893], [3.668, 8.224, 15.644]]}, "run_times": ["melt and quench of 2 cells with the learned potential PET-MAD, 64 runs (163 atoms): 2,901 to 10,385 s each on 4 vCPUs (AMD EPYC, Intel Xeon).", "r²SCAN relaxation, 127 runs (163 atoms): 127 to 1,508 s each on 16 vCPUs (AMD EPYC, Intel Xeon).", "HSE06 single point, 4 runs (163 atoms): 476 to 915 s each on 16 vCPUs (AMD EPYC, Intel Xeon)."]}